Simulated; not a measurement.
{"series": "Guests put into the same voids of amorphous TaB₂, in which only the guest changes", "guest": "Au", "host": "amorphous TaB₂", "what": "One extra Au atom, put in turn into each cell's roomiest void and the roomiest that lies 4.5 Å or more from that, and the lowest way that was found out of the place in which it comes to rest. That can be the site of a host atom, which it has pushed away. These are single hops, often uphill or with neighbours moving too, and not a path across the film.", "method": "Plane-wave PAW DFT in our DFT code, in neutral cells at the host's own lattice, with a Gaussian smearing of 0.1 eV and no vibrational terms. r²SCAN relaxed the atoms to about 0.025 eV/Å, and ran climbing-image elastic bands to 0.06, at the one k-point (¼, ¼, ¼) and without the program's default test that a top has only one unstable direction. Its energies are single points with a search for lower electronic states, on a shifted 2×2×2 mesh, with a smooth cutoff centred on 510 eV, and are extrapolated to no smearing. PBEsol and RPBE have the same structures, scaled to the host's volume in that functional, with no relaxation or search of their own, so a very low barrier can come out negative. They start from r²SCAN's state, or for a foreign guest from V to Ni afresh, with a moment on it.", "search": "The learned potential PET-MAD-S 1.6 let the guest fall, up to six times, to any lower state that it found within 2 Å or behind a barrier under 0.3 eV. It then pulled it in up to 16 directions until it rested in a well 2 Å or more away, and relaxed up to six of those paths. r²SCAN ran up to four of the lowest. From r²SCAN's start, another learned potential then made bands to up to 32 points around the guest, and r²SCAN ran up to three of the lowest. Where r²SCAN met a lower start, both searches proposed again from there, for up to six rounds in all. r²SCAN's lowest band from the last start that moves the guest 1.8 Å or more is given, with any that ends in a well preferred. In 1 of the voids a like guest's result pointed to a much lower path or site, so its path, or its whole structure with this guest in its place, was tried too, with more rounds from any lower start. ", "definitions": "The solution energy is the cell's with the guest, less the host's and that of an atom of the guest's element. Where the host relaxed to a lower state once the guest was taken out, that state is the reference (host_settled_by_eV). The barrier is the path's top over its start, and the top over the element is the sum of those two. Any settling of the glass along the path counts in its top and end. An element's reference is its crystal, relaxed in each functional: face-centred cubic Au. A rate is (kT/h) exp(−barrier/kT), with that prefactor assumed, for a guest that is already at the start. It ignores the hop back, and so is no rate of diffusion. Neighbours lie within 0.45 Å of the sum of the two covalent radii. Charges and volumes are Bader's, and are null where the program warned of unstable basins at or beside the guest, and for Be, whose charges proved erratic. Moments are Hirshfeld's, and in a host that is otherwise no magnet a small one on the cell alone may be an artefact. atoms_near lists those within 3.6 Å of the guest, by their x, y and z from it in Å. band is at the one k-point, and gives each image's distance of the guest from its start in Å, and its energy in eV. Of the other bands, an unfinished one was usually stopped as too high, so its top is no saddle, and one to no well ends under 0.05 eV below its top. band's_warnings are the program's own codes. estimated_change_at_a_relaxed_volume_eV comes from the pressures and the bulk modulus, and isn't included in any value.", "lab_check": "This missed its check. It rests on three loose measurements of Cu's activation energy, with a mark of 25% on average. The last probably includes the energy of solution, and our mean top over the element is 58% under it. We found no value that we could use for amorphous Ta–N, Ta–Si–N, Ti–Si–N, W–N or a carbide. In 32 scored cases in metallic glasses the same barrier was on average 53% off, and too low in all. So these single hops' barriers and rates shouldn't be taken for those of long-range diffusion. No solution energy was checked.", "known_errors": "Sites differ, so in nitrides and carbides a case's mean solution energy has a standard error of about 0.24 eV (34% of its typical size), and its mean barrier one of 0.23 eV (18%). In other hosts those are 0.16 eV (26%) and 0.18 eV (16%). A missed path leaves a barrier too high, and a missed site leaves a solution energy too high and usually its barrier too low. A settling of the glass that no run exposed counts as binding, and leaves a solution energy too low. The later rounds of the search lowered the first round's top by over 0.1 eV in 161 of 791 voids. In 5% of hops the motion across the top is chiefly the host's, so the barrier of the guest's own step may differ. In 15 cases, a search twice as hard from another seed moved 90 solution energies by a mean of 0.24 eV (31% of their mean size): 22 down and 14 up by over 0.1 eV, and at worst by 2.0. It moved 88 barriers by a mean of 0.29 eV (22% of their mean size): 22 down and 24 up by over 0.1 eV, and at worst by 2.5. It moved those 15 cases' mean barriers by a mean of 0.16 eV (12% of their mean size). Going from the one k-point to the mesh moved 1309 barriers of voids and vacancies by a mean of 0.05 eV (5% of their mean size), and a 3×3×3 mesh then moved 16 voids' barriers by a mean of 0.02 eV (1% of their mean size). VASP's r²SCAN, on the same structures, differed from 23 barriers by a mean of 0.005 eV (0.5% of their mean size). The test of a top's order left 13 voids' barriers unchanged, 12 of them in metallic glasses. Three more, in trial cells of nitrides, gave no comparison, as the repeat found a lower start. No larger cell was tried.", "the_host": {"cells": "3 periodic cells with no surface, chosen from four or five for a low energy and no strong Bragg peak, though so small a cell can be partly ordered or demixed. Learned potentials quenched them from the melt (NEP89, under 1 GPa, at about 40 K/ps). The learned PET-MAD-S 1.6 annealed each briefly and kept whichever of 520 or more local disturbances, swaps of unlike atoms among them, lowered it, and r²SCAN relaxed it to about zero stress. Such a glass can still settle further, and a deposited film can be more porous, less pure or crystalline.", "atoms_in_a_cell": {"B": 80, "Ta": 40}, "in_r²SCAN_without_spin": {"density_g_cm3": 11.28, "one_cell's_rough_bulk_modulus_GPa": 250, "states_at_the_Fermi_level_per_eV_and_atom": 0.24, "mean_Bader_charges_e": {"B": -0.72, "Ta": 1.44}}}, "over_the_voids": {"solution_energy_eV": {"count": 6, "mean": {"r²SCAN": 1.86, "PBEsol": 1.54, "RPBE": 1.8}, "r²SCAN's_range": [0.78, 3.17], "r²SCAN's_standard_error": 0.38, "methods'_agreement_beyond_0.05_eV": {"on_each_member's_sign": {"agree": 6, "disagree": 0}, "on_each_pair's_order": {"agree": 15, "disagree": 0}}}, "barrier_eV": {"count": 6, "mean": {"r²SCAN": 2.11, "PBEsol": 2.17, "RPBE": 2.0}, "r²SCAN's_range": [3.09], "r²SCAN's_standard_error": 0.27, "methods'_agreement_beyond_0.05_eV": {"on_each_member's_sign": {"agree": 6, "disagree": 0}, "on_each_pair's_order": {"agree": 14, "disagree": 1}}}, "top_over_the_element_eV": {"count": 6, "mean": {"r²SCAN": 3.98, "PBEsol": 3.71, "RPBE": 3.8}, "r²SCAN's_range": [3.03, 4.46], "r²SCAN's_standard_error": 0.23, "methods'_agreement_beyond_0.05_eV": {"on_each_member's_sign": {"agree": 6, "disagree": 0}, "on_each_pair's_order": {"agree": 13, "disagree": 1, "too_close_to_tell": 1}}}}, "voids": [{"cell": 1, "took_the_site_of_a_host_atom": "B", "solution_energy_eV": {"r²SCAN": 2.5, "PBEsol": 2.23, "RPBE": 2.42}, "barrier_eV": {"r²SCAN": 1.49, "PBEsol": 1.37, "RPBE": 1.34}, "top_over_the_element_eV": {"r²SCAN": 3.99, "PBEsol": 3.61, "RPBE": 3.77}, "end_over_start_eV": {"r²SCAN": 1.39, "PBEsol": 1.34, "RPBE": 1.27}, "log10_of_the_hop's_rate_per_s": {"100 °C": {"r²SCAN": -7.3, "PBEsol": -5.7, "RPBE": -5.3, "spread": 2.0}, "400 °C": {"r²SCAN": 2.0, "PBEsol": 2.9, "RPBE": 3.1, "spread": 1.1}}, "in_r²SCAN": {"start's_distance_from_the_void_Å": 1.8, "at_the_start": {"neighbours": {"B": {"count": 2, "shortest_Å": 2.08, "mean_Å": 2.24}, "Ta": {"count": 7, "shortest_Å": 2.56, "mean_Å": 2.86}}, "charge_e": -1.01, "volume_Å³": 19.0, "moment_μB": 0.0, "atoms_near": "B -0.87 1.68 0.85; B 0.18 1.08 2.14; Ta 0.86 -2.42 -0.06; Ta -1.15 -0.97 2.23; Ta -1.27 1.78 -1.59; Ta -0.43 -1.03 -2.49; B -2.47 1.29 0.43; Ta 2.41 0.07 -1.54; B 2.67 -0.95 0.57; Ta -2.58 -1.60 -0.26; B 0.71 1.07 -2.82; B 3.00 0.74 0.53; B 1.22 2.31 -1.77; B -0.05 2.80 1.70; Ta 2.13 -0.28 2.67; B -0.96 -3.04 -1.29; B -2.80 -0.37 -2.09; B 0.89 -2.26 2.60"}, "host_atoms_displaced_over_1_Å_at_the_start": {"B": 2}, "rise_in_the_cell's_pressure_on_insertion_GPa": 3.86, "estimated_change_at_a_relaxed_volume_eV": {"solution_energy": -0.21, "barrier": -0.06}, "at_the_top": {"neighbours": {"B": {"count": 2, "shortest_Å": 2.27, "mean_Å": 2.41}, "Ta": {"count": 6, "shortest_Å": 2.54, "mean_Å": 2.85}}, "charge_e": -0.81, "volume_Å³": 19.1, "moment_μB": 0.0, "atoms_near": "B 0.53 1.69 -1.42; Ta 0.83 -1.79 1.59; B 1.92 -1.58 -0.56; Ta -1.73 -1.00 -1.65; Ta 2.50 0.79 -0.09; B -1.13 -2.40 0.18; Ta -1.47 2.24 -0.11; B 0.73 -1.57 -2.22; B -0.95 1.65 -2.40; B 1.04 2.90 -0.35; B -0.85 1.94 2.29; Ta -2.78 -0.89 1.18; B -3.12 0.49 -0.56; B 2.53 -0.28 1.96; B -2.32 1.34 1.98; B -2.48 1.16 -1.96; B 2.99 -1.54 0.93; Ta -1.02 -0.25 3.35; Ta 0.90 0.60 -3.36"}, "moving_most_across_the_top": "the guest", "at_the_end": {"neighbours": {"B": {"count": 4, "shortest_Å": 2.24, "mean_Å": 2.36}, "Ta": {"count": 6, "shortest_Å": 2.55, "mean_Å": 2.86}}, "charge_e": -0.92, "volume_Å³": 19.2, "moment_μB": 0.0}, "jump_Å": 1.98, "neighbours_left_behind": 4, "other_atoms_that_moved_over_1_Å": ["Ta 1.5"], "band": [[0.0, 0.0], [0.1, 0.12], [0.5, 0.32], [0.6, 0.45], [1.1, 1.15], [1.5, 1.42], [2.0, 1.32]], "other_bands'_tops_eV": ["2.59", "3.85", "3.05 (unfinished)", "4.88 (unfinished)"], "moved_with_spin": false, "rise_in_the_cell's_pressure_from_start_to_top_GPa": 0.54}}, {"cell": 1, "took_the_site_of_a_host_atom": "B", "doubts": ["Some of these results are doubtful; see the notes after them."], "solution_energy_eV": {"r²SCAN": 2.34, "PBEsol": 1.98, "RPBE": 2.25}, "barrier_eV": {"r²SCAN": 2.12, "PBEsol": 2.09, "RPBE": 2.07}, "top_over_the_element_eV": {"r²SCAN": 4.46, "PBEsol": 4.07, "RPBE": 4.32}, "end_over_start_eV": {"r²SCAN": 1.17, "PBEsol": 1.1, "RPBE": 1.1}, "log10_of_the_hop's_rate_per_s": {"100 °C": {"r²SCAN": -15.7, "PBEsol": -15.3, "RPBE": -15.0, "spread": 0.7}, "400 °C": {"r²SCAN": -2.7, "PBEsol": -2.5, "RPBE": -2.3, "spread": 0.4}}, "in_r²SCAN": {"start's_distance_from_the_void_Å": 1.9, "at_the_start": {"neighbours": {"B": {"count": 3, "shortest_Å": 2.12, "mean_Å": 2.23}, "Ta": {"count": 5, "shortest_Å": 2.65, "mean_Å": 2.8}}, "charge_e": -0.65, "volume_Å³": 18.2, "moment_μB": 0.0, "atoms_near": "B -1.58 -0.64 1.27; B 1.60 -1.34 -0.51; B -1.50 1.17 1.47; Ta 0.67 1.35 -2.18; B 2.42 -0.08 -1.32; Ta -0.35 -2.69 -0.64; B -0.63 -1.34 -2.39; Ta 0.08 2.69 0.82; Ta 0.47 0.76 2.73; Ta 1.25 -1.94 1.76; B -1.11 2.50 -1.30; B -2.89 0.36 0.89; B 2.16 1.74 1.28; B 2.51 0.08 1.74; B 3.02 -0.88 0.32; B -0.95 -1.14 2.83; B -1.74 -2.31 1.66; B -2.21 -1.75 -1.85"}, "host_atoms_displaced_over_1_Å_at_the_start": {"B": 7}, "rise_in_the_cell's_pressure_on_insertion_GPa": 3.53, "estimated_change_at_a_relaxed_volume_eV": {"solution_energy": -0.17, "barrier": -0.06}, "at_the_top": {"neighbours": {"B": {"count": 6, "shortest_Å": 2.06, "mean_Å": 2.28}, "Ta": {"count": 5, "shortest_Å": 2.63, "mean_Å": 2.82}}, "charge_e": -0.74, "volume_Å³": 17.2, "moment_μB": 0.0, "atoms_near": "B -0.18 -1.75 -1.07; B 1.10 1.38 1.32; B 1.30 -1.02 -1.47; B 1.45 -0.43 1.66; B -2.26 0.48 0.78; B 2.07 -1.45 0.20; Ta -0.64 0.90 -2.39; Ta -1.03 2.31 0.83; Ta -0.66 0.26 2.66; Ta 0.23 -2.50 1.57; B -2.64 -1.17 1.06; Ta 1.39 2.62 -0.85; B 2.31 0.88 -2.14; B -2.26 2.08 -1.38; B -1.64 -1.75 -2.38; B 2.71 1.85 1.02; B -0.81 3.10 -1.27; B 1.67 -0.38 -3.14"}, "moving_most_across_the_top": "B, 2.1 Å from the guest", "at_the_end": {"neighbours": {"B": {"count": 7, "shortest_Å": 2.1, "mean_Å": 2.34}, "Ta": {"count": 5, "shortest_Å": 2.65, "mean_Å": 2.93}}, "charge_e": -0.66, "volume_Å³": 17.0, "moment_μB": 0.0}, "jump_Å": 2.23, "neighbours_left_behind": 5, "other_atoms_that_moved_over_1_Å": ["B 1.9", "B 1.9"], "band": [[0.0, 0.0], [0.5, 0.46], [1.1, 1.31], [1.2, 2.04], [1.1, 1.9], [0.8, 1.33], [1.0, 1.28], [1.6, 1.41], [1.8, 1.4], [2.1, 0.83], [2.2, 0.93]], "band's_warnings": ["neb_end_point"], "other_bands'_tops_eV": ["2.19 (unfinished)", "2.28 (unfinished)", "3.25 (unfinished)"], "moved_with_spin": false, "rise_in_the_cell's_pressure_from_start_to_top_GPa": 0.58}, "notes_on_the_results": {"doubts": ["The motion across the top is chiefly that of other atoms, so the barrier of the hopping atom's own step may differ."]}}, {"cell": 2, "solution_energy_eV": {"r²SCAN": 3.17, "PBEsol": 2.73, "RPBE": 3.04}, "end_over_start_eV": {"PBEsol": 1.02}, "log10_of_the_hop's_rate_per_s": {"100 °C": {"r²SCAN": -3.9, "PBEsol": -6.6, "RPBE": -3.2, "spread": 3.4}, "400 °C": {"r²SCAN": 3.9, "PBEsol": 2.3, "RPBE": 4.2, "spread": 1.9}}, "in_r²SCAN": {"start's_distance_from_the_void_Å": 0.1, "at_the_start": {"neighbours": {"B": {"count": 6, "shortest_Å": 2.13, "mean_Å": 2.28}, "Ta": {"count": 5, "shortest_Å": 2.64, "mean_Å": 2.76}}, "charge_e": -0.91, "volume_Å³": 16.6, "moment_μB": 0.0}, "host_atoms_displaced_over_1_Å_at_the_start": {"B": 1}, "rise_in_the_cell's_pressure_on_insertion_GPa": 3.63, "estimated_change_at_a_relaxed_volume_eV": {"solution_energy": -0.21, "barrier": -0.16}, "at_the_top": {"neighbours": {"B": {"count": 3, "shortest_Å": 2.21, "mean_Å": 2.22}, "Ta": {"count": 6, "shortest_Å": 2.65, "mean_Å": 2.79}}, "charge_e": -0.94, "volume_Å³": 17.8, "moment_μB": 0.0}, "moving_most_across_the_top": "B, 2.7 Å from the guest", "at_the_end": {"neighbours": {"B": {"count": 3, "shortest_Å": 2.21, "mean_Å": 2.25}, "Ta": {"count": 6, "shortest_Å": 2.65, "mean_Å": 2.75}}, "charge_e": -0.99, "volume_Å³": 18.1, "moment_μB": 0.0}, "jump_Å": 2.76, "neighbours_left_behind": 8, "other_atoms_that_moved_over_1_Å": ["B 2.5", "B 1.7", "B 1.3"], "band": [[0.0, 0.0], [0.0, 0.07], [0.1, 0.14], [0.9, 0.95], [1.6, 1.15], [1.9, 0.9], [2.0, 0.96], [2.2, 1.14], [2.4, 1.11], [2.6], [2.8, 0.93]], "other_bands'_tops_eV": ["1.44", "2.10 (unfinished)", "2.39 (unfinished)", "2.46 (unfinished)", "4.18 (unfinished)"], "moved_with_spin": false, "rise_in_the_cell's_pressure_from_start_to_top_GPa": 1.26}}, {"cell": 2, "took_the_site_of_a_host_atom": "B", "solution_energy_eV": {"r²SCAN": 1.14, "PBEsol": 0.83, "RPBE": 1.13}, "barrier_eV": {"r²SCAN": 2.49, "PBEsol": 2.58, "RPBE": 2.37}, "top_over_the_element_eV": {"r²SCAN": 3.63, "PBEsol": 3.41, "RPBE": 3.5}, "end_over_start_eV": {"r²SCAN": 1.87, "PBEsol": 1.95, "RPBE": 1.84}, "log10_of_the_hop's_rate_per_s": {"100 °C": {"r²SCAN": -20.7, "PBEsol": -21.9, "RPBE": -19.1, "spread": 2.8}, "400 °C": {"r²SCAN": -5.5, "PBEsol": -6.1, "RPBE": -4.6, "spread": 1.5}}, "in_r²SCAN": {"start's_distance_from_the_void_Å": 2.8, "at_the_start": {"neighbours": {"B": {"count": 5, "shortest_Å": 2.21, "mean_Å": 2.34}, "Ta": {"count": 6, "shortest_Å": 2.71, "mean_Å": 2.81}}, "charge_e": -0.8, "volume_Å³": 17.6, "moment_μB": 0.0}, "host_atoms_displaced_over_1_Å_at_the_start": {"B": 8, "Ta": 1}, "rise_in_the_cell's_pressure_on_insertion_GPa": 3.86, "estimated_change_at_a_relaxed_volume_eV": {"solution_energy": -0.23, "barrier": -0.16}, "at_the_top": {"neighbours": {"B": {"count": 3, "shortest_Å": 2.09, "mean_Å": 2.17}, "Ta": {"count": 5, "shortest_Å": 2.51, "mean_Å": 2.85}}, "charge_e": -0.8, "volume_Å³": 18.4, "moment_μB": 0.0, "atoms_near": "B -0.59 1.99 -0.23; B 1.70 -1.30 0.43; B -0.22 0.97 -2.00; Ta -0.75 -2.40 0.14; Ta 2.29 1.20 0.42; Ta -2.55 0.86 0.46; B 2.61 -0.69 -0.91; B -1.03 2.29 1.40; B 0.03 -0.33 -2.98; Ta -2.06 -0.57 -2.11; B -1.56 1.96 -1.66; B 1.36 1.10 2.54; B -0.08 -2.10 -2.32; B 0.40 3.12 0.57; B 1.34 -2.71 1.38; B -2.59 -1.54 1.48; Ta 1.94 0.84 -2.62; B -3.02 -1.56 -0.25; B 1.00 2.68 2.13"}, "moving_most_across_the_top": "the guest", "at_the_end": {"neighbours": {"B": {"count": 4, "shortest_Å": 2.13, "mean_Å": 2.26}, "Ta": {"count": 7, "shortest_Å": 2.56, "mean_Å": 2.92}}, "charge_e": -0.87, "volume_Å³": 18.1, "moment_μB": 0.0}, "jump_Å": 2.04, "neighbours_left_behind": 6, "other_atoms_that_moved_over_1_Å": ["B 1.9"], "band": [[0.0, 0.0], [0.0, 0.03], [0.1, 0.2], [0.2, 0.44], [0.5, 1.12], [0.9, 2.18], [1.4, 2.64], [1.7, 2.5], [1.9, 2.26], [2.0, 1.95], [2.0, 1.87]], "other_bands'_tops_eV": ["2.67", "4.15 (unfinished)", "4.73 (unfinished)"], "moved_with_spin": false, "rise_in_the_cell's_pressure_from_start_to_top_GPa": 1.21}}, {"cell": 3, "took_the_site_of_a_host_atom": "Ta", "solution_energy_eV": {"r²SCAN": 1.26, "PBEsol": 1.03, "RPBE": 1.23}, "barrier_eV": {"r²SCAN": 3.09, "PBEsol": 3.03, "RPBE": 2.84}, "top_over_the_element_eV": {"r²SCAN": 4.35, "PBEsol": 4.06, "RPBE": 4.06}, "end_over_start_eV": {"r²SCAN": 2.72, "PBEsol": 2.48, "RPBE": 2.38}, "log10_of_the_hop's_rate_per_s": {"100 °C": {"r²SCAN": -28.8, "PBEsol": -28.1, "RPBE": -25.4, "spread": 3.4}, "400 °C": {"r²SCAN": -10.0, "PBEsol": -9.6, "RPBE": -8.1, "spread": 1.9}}, "in_r²SCAN": {"start's_distance_from_the_void_Å": 1.8, "at_the_start": {"neighbours": {"B": {"count": 5, "shortest_Å": 2.18, "mean_Å": 2.33}, "Ta": {"count": 6, "shortest_Å": 2.83, "mean_Å": 3.11}}, "charge_e": -0.48, "volume_Å³": 18.9, "moment_μB": 0.0}, "host_atoms_displaced_over_1_Å_at_the_start": {"B": 1, "Ta": 1}, "rise_in_the_cell's_pressure_on_insertion_GPa": 3.24, "estimated_change_at_a_relaxed_volume_eV": {"solution_energy": -0.15, "barrier": -0.28}, "at_the_top": {"neighbours": {"B": {"count": 4, "shortest_Å": 2.15, "mean_Å": 2.29}, "Ta": {"count": 5, "shortest_Å": 2.63, "mean_Å": 2.83}}, "charge_e": -0.69, "volume_Å³": 19.3, "moment_μB": 0.0, "atoms_near": "B -0.11 0.40 2.11; B -1.67 -0.85 -1.35; B 2.01 -1.13 0.39; B 1.79 0.07 1.57; Ta -0.24 0.53 -2.56; B 1.71 -1.63 -1.27; Ta -0.50 -2.57 -0.90; Ta -2.03 1.67 1.08; Ta 1.20 2.24 1.31; B -0.39 2.83 -0.57; B -2.66 0.45 -1.15; Ta 0.60 -2.06 2.20; B 1.65 -2.73 0.10; B 0.81 -2.01 -2.71; B -0.48 1.90 2.94"}, "moving_most_across_the_top": "B, 2.3 Å from the guest", "at_the_end": {"neighbours": {"B": {"count": 4, "shortest_Å": 2.13, "mean_Å": 2.33}, "Ta": {"count": 6, "shortest_Å": 2.65, "mean_Å": 2.89}}, "charge_e": -0.8, "volume_Å³": 19.3, "moment_μB": 0.0}, "jump_Å": 2.58, "neighbours_left_behind": 7, "other_atoms_that_moved_over_1_Å": ["B 1.8", "B 1.8"], "band": [[0.0, 0.0], [0.9, 1.35], [1.6, 2.46], [1.7, 2.75], [1.6, 2.59], [1.8, 2.8], [1.8, 2.66], [2.0, 2.74], [2.3, 3.09], [2.6, 2.97], [2.6, 2.64]], "other_bands'_tops_eV": ["4.87 (unfinished)"], "moved_with_spin": false, "rise_in_the_cell's_pressure_from_start_to_top_GPa": 2.19}}, {"cell": 3, "took_the_site_of_a_host_atom": "B", "solution_energy_eV": {"r²SCAN": 0.78, "PBEsol": 0.46, "RPBE": 0.71}, "barrier_eV": {"r²SCAN": 2.25, "PBEsol": 2.48, "RPBE": 2.21}, "top_over_the_element_eV": {"r²SCAN": 3.03, "PBEsol": 2.94, "RPBE": 2.92}, "end_over_start_eV": {"r²SCAN": 1.96, "PBEsol": 2.16, "RPBE": 1.95}, "log10_of_the_hop's_rate_per_s": {"100 °C": {"r²SCAN": -17.5, "PBEsol": -20.6, "RPBE": -16.9, "spread": 3.7}, "400 °C": {"r²SCAN": -3.7, "PBEsol": -5.4, "RPBE": -3.4, "spread": 2.0}}, "in_r²SCAN": {"start's_distance_from_the_void_Å": 2.5, "at_the_start": {"neighbours": {"B": {"count": 4, "shortest_Å": 2.25, "mean_Å": 2.41}, "Ta": {"count": 7, "shortest_Å": 2.67, "mean_Å": 2.87}}, "charge_e": -0.81, "volume_Å³": 17.9, "moment_μB": 0.0, "atoms_near": "B 1.58 1.39 -0.81; B -0.38 -2.33 0.30; B 0.02 1.18 -2.16; B -0.98 -0.20 -2.32; Ta 0.56 -1.41 2.20; Ta -2.26 1.16 -0.90; Ta 1.30 -2.02 -1.37; Ta 2.75 0.11 0.79; B 2.42 0.05 -1.53; B -1.88 -1.96 0.93; Ta 0.69 2.38 1.47; B -2.86 -0.68 0.30; Ta -1.87 0.99 2.15; B 1.51 0.66 2.70; B -1.40 2.85 0.50; Ta -1.98 -2.13 -1.40; Ta 0.19 3.30 -1.27"}, "host_atoms_displaced_over_1_Å_at_the_start": {"B": 5}, "rise_in_the_cell's_pressure_on_insertion_GPa": 3.7, "estimated_change_at_a_relaxed_volume_eV": {"solution_energy": -0.2, "barrier": -0.18}, "at_the_top": {"neighbours": {"B": {"count": 2, "shortest_Å": 2.16, "mean_Å": 2.19}, "Ta": {"count": 6, "shortest_Å": 2.56, "mean_Å": 2.87}}, "charge_e": -0.92, "volume_Å³": 19.9, "moment_μB": 0.0}, "moving_most_across_the_top": "the guest", "at_the_end": {"neighbours": {"B": {"count": 4, "shortest_Å": 2.08, "mean_Å": 2.26}, "Ta": {"count": 7, "shortest_Å": 2.74, "mean_Å": 2.94}}, "charge_e": -0.88, "volume_Å³": 19.4, "moment_μB": 0.0}, "jump_Å": 2.53, "neighbours_left_behind": 6, "other_atoms_that_moved_over_1_Å": ["B 2.1", "B 1.8"], "band": [[0.0, 0.0], [0.1, 0.67], [0.2, 1.4], [0.3, 0.85], [0.4, 0.58], [0.5, 1.69], [0.4, 1.71], [0.4, 1.57], [0.9, 1.85], [1.6, 2.19], [2.5, 1.78]], "other_bands'_tops_eV": ["4.25", "5.86 (unfinished)"], "moved_with_spin": false, "rise_in_the_cell's_pressure_from_start_to_top_GPa": 1.38}}], "run_times": ["a search for paths on the learned potential PET-MAD-S 1.6 (121 atoms): 7,813 s on 16 vCPUs (AMD EPYC).", "r²SCAN relaxations and elastic bands in our DFT code, for a guest in a void, 17 runs (121 atoms): 15 to 108 s each on one H100.", "searches for saddles and their ends with a learned potential, and not DFT, 8 runs (121 atoms): 31 to 228 s each on one shared H100.", "searches for lower electronic states, and single points in r²SCAN, PBEsol and RPBE, in our DFT code, 6 runs (121 atoms): 73 to 93 s each on one H100.", "a search for paths on the learned potential PET-MAD-S 1.6, 2 runs (121 atoms): 1,637 to 3,087 s each on 4 vCPUs (AMD EPYC 9755, Intel Xeon).", "r²SCAN relaxation of an element's crystal in our DFT code (1 atoms): 7 s on 8 vCPUs (AMD EPYC).", "PBEsol relaxation of an element's crystal in our DFT code (1 atoms): 7 s on 8 vCPUs (AMD EPYC).", "RPBE relaxation of an element's crystal in our DFT code (1 atoms): 7 s on 8 vCPUs (AMD EPYC).", "searches for lower electronic states, and single points in r²SCAN, PBEsol and RPBE, in our DFT code, 3 runs (120 atoms): 27 to 29 s each on one H200."]}